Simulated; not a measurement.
{"series": "XPS lines: H in place of O, in a stack of orthorhombic Hf₀.₅Zr₀.₅O₂ between TiN(111) electrodes with 5.6 more O per nm², by its depth", "what_changes": "its depth. The atom with the hole differs too, as each member says", "about": "These values are gathered from the members' own records, and the series may have further members that aren't given here. A pair of members is compared in the methods that have both. The methods disagree on it if two put it in opposite orders, each by more than any stated margin, and it's otherwise too close to tell if one is within that margin. Signs are counted likewise. A percentage is null where the mean size is within the margin. Agreement between methods doesn't show that they're right.", "quantities": [{"quantity": "the change that the defect makes in an atom's Ti 2p binding energy, in eV", "methods_and_checks": ["XPS binding energies by ΔSCF in VASP 6.6.1, with plane waves to 420 eV and PAW potentials, in the meta-GGA r²SCAN, the meta-GGA LAK and the GGA PBEsol, each self-consistent. A binding energy is the total energy with one core electron taken from one atom, less the ground state's, with the atoms held. The valence electrons relax about the hole. The hole is spherical and has no spin, and the other core electrons are frozen, so there are no multiplets, spin–orbit splittings, satellites or widths. The structures were relaxed beforehand in our DFT code's r²SCAN. The runs have the one k-point (¼, ¼, 0), 0.2 eV of Gaussian smearing and no spin. The electron goes to the Fermi level, so the cell stays neutral. The hole's periodic images are removed by this study's own model of a Gaussian charge between grounded plates, with the oxide's calculated optical permittivity. The metal's electrons screen the hole, partly on its own atom, whose gain is counted in the bands within about 1 eV of the Fermi level. Holes are made only in the metal and within about 5.5 Å of it, since in so small a cell a further one and its images can pull the oxide's conduction band down to the Fermi level. The defect has the lowest form that a search found near its site, from starts that were built by rule or proposed by learned potentials. It's named as it was built, and its bonds show what it became. Only a few of the added and near atoms have a hole. Most near ones were picked for a bond to an added atom or for the largest change of their potential in our DFT code, so they aren't typical. The Fermi level sets its charge. Its own images are removed by that model too, with the static permittivity and a charge that is fitted to the far atoms' levels. Each binding energy is calculated as a difference from the same line in a gas, and put on an absolute scale by the measured Ti 2p₃/₂ at 465.4 eV in TiCl₄ (as given in Kahk, Faraday Discuss., 236, 364, 2022). A shift uses no measured value. Against measurements, this study's HSE06 values (r²SCAN's at metals) were off on average by 0.32 eV (28.4%) in 55 shifts of atoms at interfaces or defects (with the right sign in 50 of the 51 of 0.3 eV or more), 0.33 eV (12.1%) in 16 shifts between layers (with the right sign in 16 of the 16 of 0.3 eV or more) and 0.42 eV (42% of a typical shift of 1 eV) in 38 lines counted from another element's or from a metal's Fermi level. Our marks are 25% with nine right signs in ten for each of the first two groups, and 0.5 eV for the third. By those, the first misses. Without GeO₂'s values, whose miss led us to change Ge's PAW file, the first group was 0.29 eV (26.6%) off, and the first misses. 49 more measured values have no calculated one. A measured peak's assignment to a bonding is itself often inferred, and some were measured on another shell, as Ga's and Ge's 3d. As a test of the frozen core, HSE06's shifts between gas molecules were set against all-electron ΔSCF in PySCF: Ti 2p was, in one shift, 0.29 eV (7%) too large. Each value is one atom's, in one small model, and atoms of one bonding differ by a few tenths of an eV in a glass. The core is frozen but for the hole."], "members": [{"member": "H in place of O (built at O146), 1.9 Å into the orthorhombic Hf₀.₅Zr₀.₅O₂ from the electrode's outer plane at interface 1: Ti128, 3.3 Å from the defect's centre, with bonds to three N and two O", "r²SCAN": -0.16, "LAK": -0.12, "PBEsol": -0.2}, {"member": "H in place of O (built at O351), 1.2 Å outside the electrode's outer plane at interface 2: Ti12, bonded to the added H, with bonds to three N, two O and one H", "r²SCAN": -0.31, "LAK": -0.31, "PBEsol": -0.3}], "agreement": {"margin": 0.1, "all methods": {"on_each_member's_sign": {"agree": 2, "disagree": 0}, "on_each_pair's_order": {"agree": 0, "disagree": 0, "too_close_to_tell": 1}}, "LAK against r²SCAN": {"on_each_member's_sign": {"agree": 2, "disagree": 0}, "on_each_pair's_order": {"agree": 1, "disagree": 0}, "mean_difference": 0.02, "mean_absolute_difference_as_percent_of_the_mean_size": 8.5, "mean_absolute_difference_in_changes_between_members_as_percent_of_their_mean_size": 26.7}, "PBEsol against r²SCAN": {"on_each_member's_sign": {"agree": 2, "disagree": 0}, "on_each_pair's_order": {"agree": 0, "disagree": 0, "too_close_to_tell": 1}, "mean_difference": -0.015, "mean_absolute_difference_as_percent_of_the_mean_size": 10.6, "mean_absolute_difference_in_changes_between_members_as_percent_of_their_mean_size": 33.3}}}]}